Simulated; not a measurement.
{"formula": "NbRh3", "space_group": "Pm-3m", "property": "the elastic constants, and the bulk, shear and Young's moduli, in HSE06+D3", "method": {"name": "small strains in HSE06, starting from the crystal as relaxed in HSE06+D3", "program": "dft", "run_in": "HSE06+D3", "as_run": ["The DFT code strained the relaxed crystal in HSE06+D3. Its stresses are corrected for a coarse k-mesh by runs of r²SCAN+rVV10. r²SCAN has next to no gap there, so that correction is rough."], "in_general": "The crystal is relaxed in HSE06, with D3 dispersion if its ground state is in HSE06+D3 or has layers, chains or molecules, and strained slightly along each independent direction, in its magnetic order. Each cell's atoms are relaxed on a coarse k-mesh, and r²SCAN's change of stress on a fine one corrects for that, except in magnetic, correlated or nearly gapless insulators. The moduli are Hill's means at 0 K. The DFT code relaxes the crystal and each strained cell's atoms, and gives the stresses. Our own scripts combine them and fit the constants."}, "caution": "Some of these results are doubtful; see the notes after them.", "structure": {"cell": {"a": 3.799}, "sites": [["Nb", "1a", 0, 0, 0], ["Rh", "3c", 0, 0.5, 0.5]], "relaxed_in": "HSE06+D3", "starting_structure": "a measured one from the Crystallography Open Database"}, "values": {"bulk_modulus_in_HSE06+D3_in_GPa": 319, "shear_modulus_in_HSE06+D3_in_GPa": 194, "Young's_modulus_in_HSE06+D3_in_GPa": 484}, "notes_on_the_results": {"notes": ["The DFT code strained the relaxed crystal in HSE06+D3. Its stresses are corrected for a coarse k-mesh by runs of r²SCAN+rVV10. r²SCAN has next to no gap there, so that correction is rough.", "Elastic constants in GPa (atoms relaxed under strains of about 2%): C₁₁ = 515, C₁₂ = 221, C₄₄ = 234.", "A polycrystal, by Hill's mean: bulk modulus 319 GPa, shear modulus 194 GPa, Young's modulus 484 GPa, Poisson's ratio 0.25.", "With 686 k-points on the coarse mesh in place of 500, the bulk and shear moduli are 319 and 195 GPa, and single strains' stiffnesses move by up to 1%.", "Held at the hybrid's lattice and not its own, and with its atoms relaxed, r²SCAN+rVV10 gives a bulk modulus of 347 GPa and a shear modulus of 189 GPa."], "on_the_method": {"caveats": ["With 686 k-points on the coarse mesh in place of 500, the bulk and shear moduli are 319 and 195 GPa, and single strains' stiffnesses move by up to 1%."]}}, "run_times": {"this_calculation": ["r²SCAN+rVV10 relaxation in a fixed cell for the elastic constants, 3 runs (4 atoms, 19×19×19 k-mesh, 1 step): 8 to 20 s each on 16 vCPUs (AMD EPYC), summing to 41 s.", "HSE06+D3 relaxation in a fixed cell for the elastic constants, 2 runs (4 atoms, 500 k-points, 1 step): 32 s to 1.9 min each on 16 vCPUs (AMD EPYC).", "r²SCAN+rVV10 single point for the elastic constants, 4 runs (4 atoms): from 4 s (686 k-points) to 9 s (500 k-points) on 4 vCPUs, summing to 24 s.", "r²SCAN+rVV10 single point for the elastic constants, 2 runs (4 atoms, 19×19×19 k-mesh): 11 to 15 s each on 16 vCPUs.", "HSE06+D3 single point for the elastic constants, 2 runs (4 atoms, 686 k-points): 41 to 78 s each on 16 vCPUs (AMD EPYC).", "Together these used 89 vCPU-minutes."]}}